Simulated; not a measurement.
{"formula": "CaGeF6", "space_group": "R-3", "property": "elastic stiffness", "method": {"name": "r²SCAN, from the stresses under strains of about 1% with the atoms relaxed, at 0 K", "program": "dft", "known_error": "In our tests of r²SCAN on semiconductors and insulators without moments, the bulk modulus was typically 6% from the measured one (167 crystals), and the shear modulus 4%, mostly too high (57)."}, "notes": ["The constants are the independent ones, in Voigt's notation, with x along a and y in the plane of a and b.", "The first three moduli are a polycrystal's, as Hill's means of Reuss's and Voigt's bounds, and they give the sound speeds and the Debye temperature. The hydrostatic bulk modulus is a single crystal's, in the limit of zero pressure. The minimum conductivity is Cahill's estimate of what vibrations alone would carry in the same solid fully disordered, at high temperature, and isn't the crystal's.", "An elastically stable crystal can still have unstable vibrations.", "The remaining notes are on the crystal's structure and ground state.", "The gap of a halide in r²SCAN is typically 25 to 35% too narrow, by our tests."], "caution": "Some of these results are doubtful; see the notes after them.", "structure": {"cell": {"a": 5.294, "c": 14.167}, "sites": [["Ca", "3a", 0, 0, 0], ["Ge", "3b", 0, 0, 0.5], ["F", "18f", 0.0712, 0.3766, 0.0931]], "relaxed_in": "r²SCAN", "starting_structure": "a calculated one from the Open Quantum Materials Database"}, "values": {"bulk_modulus_GPa": 12.0, "shear_modulus_GPa": 18.0, "young_modulus_GPa": 36.0, "poisson_ratio": 0.0, "elastically_stable": true, "elastic_constants_GPa": {"C11": 31.8, "C12": -13.8, "C13": 13.1, "C33": 51.4, "C44": 35.2, "C14": -17.8, "C15": 10.7}, "density_g_per_cm3": 3.28, "hydrostatic_bulk_modulus_GPa": 8.4, "bulk_modulus_bounds_GPa": [8.4, 15.5], "shear_modulus_bounds_GPa": [10.5, 25.5], "universal_anisotropy_index": 7.9, "bulk_over_shear_modulus": 0.67, "young_moduli_along_x_y_z_GPa": [14.7, 14.7, 32.3], "linear_compressibilities_along_x_y_z_per_TPa": [65.8, 65.8, -14.1], "longitudinal_sound_speed_km_per_s": 3.31, "transverse_sound_speed_km_per_s": 2.34, "mean_sound_speed_km_per_s": 2.54, "debye_temperature_K": 311, "minimum_lattice_thermal_conductivity_W_per_m_K": 0.75}, "ground_state": {"method": "r²SCAN", "program": "dft", "energy_above_hull_meV_per_atom": 0, "magnetic_order": "none"}, "notes_on_the_results": {"notes": ["The crystal is so anisotropic that its polycrystal's moduli are only a rough guide."]}, "run_times": {"this_property": ["r²SCAN relaxation in a fixed cell for the elastic constants, 4 runs (8 atoms, 196 k-points, 4 steps): 7 to 42 s each on 16 vCPUs, summing to 67 s.", "r²SCAN relaxation in a fixed cell for the elastic constants (8 atoms, 196 k-points, 1 step): 13 s on 4 vCPUs (Intel Xeon).", "Together these used 19 vCPU-minutes."]}}